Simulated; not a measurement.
{"material": "amorphous Al₀.₆Si₀.₄O₁.₇ on InGaP₂", "family": "amorphous insulators on silicon, germanium and other cubic channels", "design": {"channel": "InGaP2", "host": "Al", "guest": "Si", "share": 0.4, "nitrogen": 0}, "what": "one periodic stack of amorphous Al₀.₆Si₀.₄O₁.₇ and InGaP₂(001), with two interfaces", "formula": "Al34Ga24In24O109P40Si23", "method": "A stack is periodic, with two abrupt interfaces on InGaP₂(001), and has no native oxide, interlayer, hydrogen or fixed charge. Both of the channel's faces end in Ga and In. The insulator has just enough extra anions to take the electrons of the faces' cut bonds. The channel is an unstrained, ordered cell of eight atoms, and not a random alloy. The insulator was melted and quenched between the faces by the learned potential PET-MAD, with every mass set to 25 u, under restraints that keep the channel whole, its back bonds free of anions, the anions apart and the film unpolarised. Then r²SCAN relaxed it for up to about eight steps at one k-point, with the channel's inner planes held, and lined up the two sides by the potentials at their atoms. The insulator's edges are medians over 6 cells of the glass alone, which PET-MAD quenched and r²SCAN relaxed. They are from PBE0 with 1/ε∞ of exact exchange, in one snapshot of PET-MAD's zero-point and 300 K vibrations. The channel's edges are HSE06's at r²SCAN's lattice, with the valence edge raised as spin–orbit coupling raises r²SCAN's. The code is our DFT code, but for the channel's lattice and spin–orbit shift and the glass's ε∞, which are VASP's.", "check_against_measurements": {"summary": "This method failed its check, against internal photoemission from one group on 12 channels and photoemission from seven groups on silicon. Between channels, a change in the insulator's conduction edge over the channel's valence edge was 0.68 eV off (root mean square), where 0.5 was allowed and predicting no change gives 0.70. A change of insulator was 0.69 eV off for electrons, against 0.64, and 0.87 for holes, against 0.92. Without silica, both were about twice as far off as predicting no change. Against internal photoemission, the conduction edges of insulators other than silica lay 0.5 eV too low on silicon, on average, and 0.5 eV too high on germanium. Barriers for holes were 0.7 eV too high on average, and Al₂O₃'s and HfO₂'s on silicon 0.9 to 2.3 eV too high. Nine of the alloy channels weren't compared, SiGe among them. The channel's gap, which the barrier for electrons subtracts, is unchecked, as are the density, the permittivity and the bonds.", "properties": {}}, "caveats": ["The potential feels no long-range field, and it sets where the ions near the interface end up, and so the interface's dipole. Melting eight pairs again in r²SCAN moved their mean barriers by up to 0.7 eV, and the standard errors leave that out.", "A stack has a gap if r²SCAN gives it over 0.3 eV at its one k-point. The others are averaged in, and the mean is unsound if they are the majority.", "By our own rule, a cell is partly crystallised if its cations' strongest Bragg peak is over half a perfect crystal's. Glassy ones have 0.15 to 0.4 of it, and some lie between.", "The hybrid's gaps of these glasses can miss those of real films by about 2 eV either way. Silica's is 9.9 eV against a measured 8.9 (Afanas'ev and Stesmans, 2000)."], "this_stack": {"electron_barrier_ev": 2.567, "hole_barrier_ev": 3.832, "r2scan_gap_at_one_k_point_ev": 2.25}, "mean_of_all_stacks": {"electron_barrier_ev": 2.999, "hole_barrier_ev": 3.4, "percent_with_a_gap": 100.0}, "partly_crystallised": false, "strongest_bragg_peak_of_the_cations": 0.149, "mean_atom_of_the_channel_faces": {"bonds_to_insulator_anions": 2.188, "bonds_to_insulator_cations": 0.438, "bonds_along_the_face": 0.0, "share_with_under_four_bonds": 0.0}, "largest_force_left_ev_angstrom": 0.028, "quench_ps": 13.8, "structure_from_learned_potential": {"lattice_angstrom": [[11.355, 0.0, 0.0], [0.0, 11.355, 0.0], [0.0, 0.0, 33.174]], "sites_fractional": [["Ga", 0.0176, 0.0134, 0.4327], ["In", 0.2467, 0.2504, 0.4212], ["Ga", 0.0036, 0.5007, 0.429], ["In", 0.2241, 0.7252, 0.4221], ["Ga", 0.5069, 0.0067, 0.4262], ["In", 0.7287, 0.2332, 0.4223], ["Ga", 0.4691, 0.4724, 0.4167], ["In", 0.7587, 0.7444, 0.4357], ["P", 0.1044, 0.3733, 0.3836], ["P", 0.389, 0.1232, 0.3826], ["P", 0.1061, 0.8751, 0.3863], ["P", 0.3772, 0.6245, 0.3808], ["P", 0.6077, 0.3647, 0.3797], ["P", 0.8906, 0.1224, 0.3874], ["P", 0.6129, 0.8607, 0.3896], ["P", 0.8845, 0.6256, 0.3873], ["Ga", 0.9949, 0.247, 0.3418], ["In", 0.2479, 0.9961, 0.3431], ["Ga", 0.9947, 0.7487, 0.3427], ["In", 0.2424, 0.494, 0.3407], ["Ga", 0.4972, 0.2435, 0.3387], ["In", 0.7478, 0.9927, 0.3454], ["Ga", 0.4996, 0.7504, 0.3422], ["In", 0.7504, 0.5005, 0.3434], ["P", 0.1144, 0.125, 0.2995], ["P", 0.3856, 0.375, 0.2995], ["P", 0.1144, 0.625, 0.2995], ["P", 0.3856, 0.875, 0.2995], ["P", 0.6144, 0.125, 0.2995], ["P", 0.8856, 0.375, 0.2995], ["P", 0.6144, 0.625, 0.2995], ["P", 0.8856, 0.875, 0.2995], ["Ga", 0.0, 0.0, 0.2567], ["In", 0.25, 0.25, 0.2567], ["Ga", 0.0, 0.5, 0.2567], ["In", 0.25, 0.75, 0.2567], ["Ga", 0.5, 0.0, 0.2567], ["In", 0.75, 0.25, 0.2567], ["Ga", 0.5, 0.5, 0.2567], ["In", 0.75, 0.75, 0.2567], ["P", 0.1144, 0.375, 0.2139], ["P", 0.3856, 0.125, 0.2139], ["P", 0.1144, 0.875, 0.2139], ["P", 0.3856, 0.625, 0.2139], ["P", 0.6144, 0.375, 0.2139], ["P", 0.8856, 0.125, 0.2139], ["P", 0.6144, 0.875, 0.2139], ["P", 0.8856, 0.625, 0.2139], ["Ga", 0.0, 0.25, 0.1711], ["In", 0.25, 0.0, 0.1711], ["Ga", 0.0, 0.75, 0.1711], ["In", 0.25, 0.5, 0.1711], ["Ga", 0.5, 0.25, 0.1711], ["In", 0.75, 0.0, 0.1711], ["Ga", 0.5, 0.75, 0.1711], ["In", 0.75, 0.5, 0.1711], ["P", 0.1144, 0.125, 0.1284], ["P", 0.3856, 0.375, 0.1284], ["P", 0.1144, 0.625, 0.1284], ["P", 0.3856, 0.875, 0.1284], ["P", 0.6144, 0.125, 0.1284], ["P", 0.8856, 0.375, 0.1284], ["P", 0.6144, 0.625, 0.1284], ["P", 0.8856, 0.875, 0.1284], ["Ga", 0.9979, 0.0071, 0.0858], ["In", 0.2558, 0.2442, 0.0837], ["Ga", 0.9948, 0.5072, 0.0885], ["In", 0.2491, 0.7563, 0.0864], ["Ga", 0.5051, 0.9947, 0.0837], ["In", 0.7514, 0.2462, 0.0842], ["Ga", 0.5008, 0.5001, 0.088], ["In", 0.7457, 0.7528, 0.0847], ["P", 0.1141, 0.3889, 0.0484], ["P", 0.3931, 0.1143, 0.0399], ["P", 0.127, 0.8985, 0.0465], ["P", 0.3929, 0.6271, 0.0484], ["P", 0.6171, 0.3833, 0.044], ["P", 0.8858, 0.1248, 0.038], ["P", 0.6198, 0.8722, 0.0369], ["P", 0.8895, 0.632, 0.0433], ["Ga", 0.0053, 0.2709, 0.0047], ["In", 0.2702, 0.985, 0.9893], ["Ga", 0.0137, 0.7696, 0.0089], ["In", 0.2255, 0.5385, 0.0099], ["Ga", 0.5019, 0.2595, 0.0031], ["In", 0.7757, 0.9723, 0.9921], ["Ga", 0.4966, 0.7366, 0.9983], ["In", 0.775, 0.4837, 0.0037], ["O", 0.2788, 0.0422, 0.6405], ["Al", 0.703, 0.3447, 0.6792], ["O", 0.2073, 0.42, 0.7342], ["O", 0.7424, 0.4845, 0.9397], ["Al", 0.2802, 0.6441, 0.8617], ["O", 0.4644, 0.4642, 0.6121], ["Al", 0.0165, 0.5975, 0.6645], ["O", 0.6594, 0.6526, 0.8113], ["O", 0.462, 0.1937, 0.6318], ["Si", 0.9969, 0.653, 0.8756], ["O", 0.4741, 0.7551, 0.4694], ["O", 0.87, 0.3546, 0.7131], ["Si", 0.2711, 0.3101, 0.8372], ["Si", 0.7461, 0.7548, 0.6003], ["O", 0.6064, 0.2264, 0.9628], ["O", 0.6999, 0.7014, 0.6428], ["O", 0.3487, 0.0043, 0.8762], ["O", 0.3108, 0.5401, 0.5124], ["Al", 0.3699, 0.8591, 0.8672], ["Si", 0.7518, 0.6028, 0.6733], ["O", 0.7441, 0.4728, 0.655], ["Al", 0.4305, 0.2033, 0.5343], ["Al", 0.1191, 0.414, 0.8954], ["Al", 0.1374, 0.5465, 0.5834], ["Al", 0.3108, 0.3848, 0.4944], ["Al", 0.0472, 0.0956, 0.7222], ["Si", 0.6142, 0.551, 0.9283], ["Al", 0.7056, 0.58, 0.5338], ["O", 0.3154, 0.9984, 0.774], ["O", 0.1646, 0.0931, 0.4434], ["O", 0.2966, 0.7742, 0.8286], ["Si", 0.4576, 0.4741, 0.8116], ["Al", 0.4402, 0.3375, 0.6453], ["Si", 0.2364, 0.3055, 0.7067], ["O", 0.0953, 0.2467, 0.6989], ["O", 0.9238, 0.8674, 0.974], ["Al", 0.4003, 0.6024, 0.6273], ["Si", 0.8791, 0.9151, 0.499], ["O", 0.9948, 0.2967, 0.9121], ["O", 0.1163, 0.6004, 0.4542], ["Al", 0.0177, 0.8982, 0.9312], ["O", 0.3492, 0.123, 0.5686], ["O", 0.2559, 0.7667, 0.4863], ["O", 0.8781, 0.8135, 0.6032], ["O", 0.7725, 0.2382, 0.484], ["O", 0.0434, 0.1237, 0.772], ["O", 0.7721, 0.4852, 0.7839], ["O", 0.2451, 0.8121, 0.6558], ["Si", 0.8403, 0.287, 0.8342], ["O", 0.8726, 0.8831, 0.4505], ["Al", 0.6584, 0.5754, 0.767], ["O", 0.4677, 0.1829, 0.8046], ["Al", 0.9559, 0.7098, 0.5657], ["O", 0.1234, 0.3993, 0.5716], ["Al", 0.5732, 0.2402, 0.8351], ["O", 0.4048, 0.358, 0.5371], ["O", 0.2139, 0.6174, 0.773], ["O", 0.5068, 0.5153, 0.7642], ["O", 0.9205, 0.8009, 0.5236], ["O", 0.9898, 0.0158, 0.4913], ["O", 0.9977, 0.7717, 0.9014], ["O", 0.625, 0.0937, 0.4494], ["O", 0.6528, 0.5995, 0.8828], ["O", 0.9794, 0.0459, 0.9162], ["O", 0.3102, 0.2119, 0.7312], ["O", 0.5458, 0.3867, 0.6864], ["Al", 0.5474, 0.6341, 0.4868], ["O", 0.0033, 0.5227, 0.9034], ["O", 0.945, 0.3332, 0.5272], ["Si", 0.1411, 0.5432, 0.7413], ["Al", 0.0635, 0.2186, 0.8108], ["O", 0.9183, 0.2475, 0.6456], ["Al", 0.5597, 0.6876, 0.8503], ["O", 0.3677, 0.8218, 0.9792], ["O", 0.9349, 0.3233, 0.7984], ["O", 0.9063, 0.3761, 0.9757], ["O", 0.7962, 0.6448, 0.571], ["O", 0.1296, 0.6829, 0.9832], ["Al", 0.4113, 0.5015, 0.5577], ["O", 0.8202, 0.4035, 0.8644], ["O", 0.1671, 0.9858, 0.7095], ["O", 0.1305, 0.3408, 0.8479], ["O", 0.3401, 0.1996, 0.4882], ["O", 0.214, 0.3635, 0.935], ["Al", 0.2523, 0.7444, 0.9516], ["O", 0.3947, 0.6064, 0.6824], ["O", 0.7674, 0.9897, 0.5132], ["Si", 0.3846, 0.8334, 0.4951], ["Si", 0.3924, 0.0828, 0.6124], ["O", 0.1051, 0.1804, 0.5388], ["Al", 0.1703, 0.7381, 0.8019], ["O", 0.9374, 0.1827, 0.8512], ["O", 0.0327, 0.6313, 0.6124], ["O", 0.1461, 0.1966, 0.9855], ["O", 0.3139, 0.8078, 0.7324], ["O", 0.3283, 0.1414, 0.943], ["O", 0.1432, 0.627, 0.6984], ["O", 0.7492, 0.4429, 0.5216], ["Si", 0.4981, 0.843, 0.5852], ["O", 0.3047, 0.7458, 0.9012], ["O", 0.8255, 0.0393, 0.6272], ["O", 0.0363, 0.446, 0.6645], ["O", 0.0071, 0.5245, 0.7534], ["O", 0.8822, 0.638, 0.6864], ["O", 0.8869, 0.4192, 0.4553], ["O", 0.5954, 0.6487, 0.9637], ["O", 0.1155, 0.6557, 0.8462], ["O", 0.2016, 0.9829, 0.5184], ["Si", 0.0807, 0.0431, 0.5319], ["Al", 0.1863, 0.6291, 0.5017], ["Al", 0.3453, 0.1443, 0.7772], ["O", 0.5706, 0.1549, 0.5303], ["O", 0.5168, 0.8206, 0.8645], ["Si", 0.8372, 0.1336, 0.6624], ["O", 0.2563, 0.5038, 0.8842], ["O", 0.2883, 0.5751, 0.5914], ["O", 0.7219, 0.2248, 0.8227], ["O", 0.6522, 0.5976, 0.7134], ["Al", 0.2708, 0.0641, 0.4818], ["O", 0.0839, 0.6345, 0.5413], ["O", 0.562, 0.3985, 0.831], ["Si", 0.0845, 0.3204, 0.5337], ["O", 0.7135, 0.1969, 0.6739], ["O", 0.2269, 0.2007, 0.8092], ["Si", 0.9312, 0.1692, 0.9016], ["O", 0.5624, 0.1661, 0.8877], ["O", 0.6422, 0.8261, 0.5785], ["O", 0.122, 0.8559, 0.7741], ["O", 0.3477, 0.3943, 0.4425], ["O", 0.428, 0.8447, 0.5411], ["Al", 0.7609, 0.5481, 0.8412], ["O", 0.1658, 0.8904, 0.9476], ["O", 0.3339, 0.4069, 0.8084], ["O", 0.157, 0.362, 0.4938], ["O", 0.4342, 0.5931, 0.8385], ["O", 0.4756, 0.965, 0.6083], ["O", 0.3498, 0.2716, 0.8749], ["Si", 0.8387, 0.3627, 0.4975], ["O", 0.5649, 0.5201, 0.4549], ["Al", 0.8793, 0.4117, 0.9214], ["O", 0.8835, 0.6348, 0.848], ["Al", 0.3473, 0.4679, 0.9281], ["Al", 0.2775, 0.7153, 0.6944], ["O", 0.7927, 0.2044, 0.9124], ["O", 0.5008, 0.468, 0.9225], ["O", 0.3127, 0.5882, 0.9582], ["Al", 0.9428, 0.9559, 0.6119], ["O", 0.5437, 0.5812, 0.5384], ["O", 0.4608, 0.7306, 0.611], ["Si", 0.9796, 0.3271, 0.6793], ["Si", 0.1922, 0.9436, 0.6591], ["Al", 0.6816, 0.1113, 0.5006], ["O", 0.3868, 0.9602, 0.4685], ["O", 0.9113, 0.0835, 0.7002], ["Si", 0.6596, 0.1496, 0.9264], ["Al", 0.5025, 0.5211, 0.709], ["O", 0.3641, 0.3356, 0.9836], ["O", 0.0602, 0.9462, 0.644], ["O", 0.6882, 0.0175, 0.9399], ["Si", 0.2593, 0.2532, 0.963], ["O", 0.0072, 0.9849, 0.5665], ["Si", 0.2329, 0.9124, 0.75], ["Al", 0.3979, 0.1334, 0.8937], ["O", 0.3008, 0.3522, 0.667], ["O", 0.699, 0.6797, 0.4914], ["Al", 0.8972, 0.4252, 0.7601]]}, "structure_after_r2scan": {"lattice_angstrom": [[11.355, 0.0, 0.0], [0.0, 11.355, 0.0], [0.0, 0.0, 33.174]], "sites_fractional": [["Ga", 0.014, 0.0106, 0.4331], ["In", 0.2436, 0.2472, 0.4227], ["Ga", 0.0027, 0.499, 0.429], ["In", 0.2237, 0.7238, 0.4222], ["Ga", 0.5044, 0.0064, 0.4267], ["In", 0.7273, 0.2307, 0.4228], ["Ga", 0.468, 0.4688, 0.4177], ["In", 0.7591, 0.7475, 0.4365], ["P", 0.104, 0.3712, 0.384], ["P", 0.3877, 0.1237, 0.383], ["P", 0.1055, 0.8736, 0.3865], ["P", 0.3782, 0.6237, 0.3817], ["P", 0.6072, 0.3635, 0.3802], ["P", 0.89, 0.1227, 0.3876], ["P", 0.6113, 0.8604, 0.39], ["P", 0.8839, 0.6266, 0.3879], ["Ga", 0.9945, 0.2466, 0.3417], ["In", 0.2471, 0.9954, 0.3433], ["Ga", 0.9948, 0.748, 0.3426], ["In", 0.2426, 0.4937, 0.3413], ["Ga", 0.4964, 0.2431, 0.3388], ["In", 0.7471, 0.9926, 0.3457], ["Ga", 0.4989, 0.7494, 0.3421], ["In", 0.7501, 0.5002, 0.3437], ["P", 0.1144, 0.125, 0.2995], ["P", 0.3856, 0.375, 0.2995], ["P", 0.1144, 0.625, 0.2995], ["P", 0.3856, 0.875, 0.2995], ["P", 0.6144, 0.125, 0.2995], ["P", 0.8856, 0.375, 0.2995], ["P", 0.6144, 0.625, 0.2995], ["P", 0.8856, 0.875, 0.2995], ["Ga", 0.0, 0.0, 0.2567], ["In", 0.25, 0.25, 0.2567], ["Ga", 0.0, 0.5, 0.2567], ["In", 0.25, 0.75, 0.2567], ["Ga", 0.5, 0.0, 0.2567], ["In", 0.75, 0.25, 0.2567], ["Ga", 0.5, 0.5, 0.2567], ["In", 0.75, 0.75, 0.2567], ["P", 0.1144, 0.375, 0.2139], ["P", 0.3856, 0.125, 0.2139], ["P", 0.1144, 0.875, 0.2139], ["P", 0.3856, 0.625, 0.2139], ["P", 0.6144, 0.375, 0.2139], ["P", 0.8856, 0.125, 0.2139], ["P", 0.6144, 0.875, 0.2139], ["P", 0.8856, 0.625, 0.2139], ["Ga", 0.0, 0.25, 0.1711], ["In", 0.25, 0.0, 0.1711], ["Ga", 0.0, 0.75, 0.1711], ["In", 0.25, 0.5, 0.1711], ["Ga", 0.5, 0.25, 0.1711], ["In", 0.75, 0.0, 0.1711], ["Ga", 0.5, 0.75, 0.1711], ["In", 0.75, 0.5, 0.1711], ["P", 0.1144, 0.125, 0.1284], ["P", 0.3856, 0.375, 0.1284], ["P", 0.1144, 0.625, 0.1284], ["P", 0.3856, 0.875, 0.1284], ["P", 0.6144, 0.125, 0.1284], ["P", 0.8856, 0.375, 0.1284], ["P", 0.6144, 0.625, 0.1284], ["P", 0.8856, 0.875, 0.1284], ["Ga", 0.9971, 0.0074, 0.0855], ["In", 0.2552, 0.2448, 0.0835], ["Ga", 0.9946, 0.507, 0.0879], ["In", 0.249, 0.7559, 0.0863], ["Ga", 0.5051, 0.9937, 0.0835], ["In", 0.7511, 0.2465, 0.084], ["Ga", 0.5005, 0.5005, 0.0879], ["In", 0.7456, 0.7528, 0.0843], ["P", 0.1136, 0.3889, 0.0475], ["P", 0.3911, 0.1128, 0.0398], ["P", 0.1251, 0.8974, 0.0464], ["P", 0.3914, 0.6265, 0.0478], ["P", 0.6147, 0.3823, 0.0438], ["P", 0.8847, 0.1253, 0.0371], ["P", 0.6176, 0.8714, 0.0362], ["P", 0.8878, 0.631, 0.0424], ["Ga", 0.0028, 0.2725, 0.0038], ["In", 0.2643, 0.9867, 0.9898], ["Ga", 0.011, 0.7698, 0.008], ["In", 0.2255, 0.5383, 0.0083], ["Ga", 0.4975, 0.2595, 0.0031], ["In", 0.7713, 0.975, 0.9913], ["Ga", 0.4916, 0.737, 0.9973], ["In", 0.7708, 0.4826, 0.0027], ["O", 0.2751, 0.0473, 0.6417], ["Al", 0.692, 0.3506, 0.6791], ["O", 0.1987, 0.4251, 0.733], ["O", 0.7366, 0.4843, 0.9385], ["Al", 0.2719, 0.6504, 0.8603], ["O", 0.4584, 0.4672, 0.6123], ["Al", 0.0081, 0.6003, 0.6637], ["O", 0.653, 0.6576, 0.8105], ["O", 0.457, 0.1974, 0.6336], ["Si", 0.9894, 0.6561, 0.8753], ["O", 0.4718, 0.7533, 0.4701], ["O", 0.86, 0.3592, 0.7121], ["Si", 0.2661, 0.3143, 0.8355], ["Si", 0.7411, 0.7596, 0.6001], ["O", 0.6006, 0.232, 0.9616], ["O", 0.6928, 0.7065, 0.6424], ["O", 0.3434, 0.0108, 0.8739], ["O", 0.3075, 0.5405, 0.5128], ["Al", 0.363, 0.8646, 0.8659], ["Si", 0.7437, 0.6072, 0.6726], ["O", 0.7337, 0.4773, 0.6543], ["Al", 0.4268, 0.2037, 0.5345], ["Al", 0.1142, 0.416, 0.8947], ["Al", 0.1325, 0.5501, 0.5833], ["Al", 0.3079, 0.3859, 0.4946], ["Al", 0.0373, 0.1007, 0.7218], ["Si", 0.6088, 0.5512, 0.9271], ["Al", 0.7036, 0.5813, 0.5342], ["O", 0.3098, 0.0037, 0.7724], ["O", 0.1614, 0.0895, 0.4443], ["O", 0.2879, 0.7802, 0.8275], ["Si", 0.4505, 0.48, 0.8106], ["Al", 0.4317, 0.3417, 0.6456], ["Si", 0.2263, 0.3105, 0.7054], ["O", 0.085, 0.2516, 0.6983], ["O", 0.9208, 0.8709, 0.9741], ["Al", 0.3949, 0.6059, 0.6267], ["Si", 0.8775, 0.9194, 0.5001], ["O", 0.9918, 0.2996, 0.9111], ["O", 0.1157, 0.599, 0.4542], ["Al", 0.0124, 0.9014, 0.9309], ["O", 0.3447, 0.1283, 0.5698], ["O", 0.2531, 0.7668, 0.4871], ["O", 0.8729, 0.8181, 0.6039], ["O", 0.7672, 0.2395, 0.4849], ["O", 0.0376, 0.1267, 0.7716], ["O", 0.7649, 0.4895, 0.7831], ["O", 0.2285, 0.8184, 0.6549], ["Si", 0.8347, 0.2909, 0.833], ["O", 0.8732, 0.887, 0.4514], ["Al", 0.652, 0.5809, 0.7663], ["O", 0.4636, 0.1891, 0.8019], ["Al", 0.9525, 0.7134, 0.5661], ["O", 0.1177, 0.4031, 0.5719], ["Al", 0.5676, 0.2452, 0.8333], ["O", 0.4024, 0.3586, 0.537], ["O", 0.2031, 0.6226, 0.7724], ["O", 0.4994, 0.5232, 0.7635], ["O", 0.9182, 0.8038, 0.524], ["O", 0.9863, 0.0212, 0.4926], ["O", 0.991, 0.7733, 0.9019], ["O", 0.6223, 0.0927, 0.4502], ["O", 0.6454, 0.6013, 0.8817], ["O", 0.9725, 0.0489, 0.9155], ["O", 0.3012, 0.2172, 0.7297], ["O", 0.5357, 0.3929, 0.6869], ["Al", 0.5457, 0.6323, 0.487], ["O", 0.9982, 0.5251, 0.9025], ["O", 0.9427, 0.3272, 0.527], ["Si", 0.1321, 0.548, 0.7403], ["Al", 0.058, 0.2228, 0.8099], ["O", 0.9084, 0.2492, 0.645], ["Al", 0.5536, 0.6926, 0.8496], ["O", 0.3633, 0.8243, 0.9788], ["O", 0.9295, 0.3272, 0.7971], ["O", 0.9025, 0.3769, 0.9746], ["O", 0.7921, 0.6494, 0.5714], ["O", 0.128, 0.684, 0.9825], ["Al", 0.4084, 0.5023, 0.5574], ["O", 0.815, 0.407, 0.8631], ["O", 0.1583, 0.9921, 0.7093], ["O", 0.1256, 0.3435, 0.8469], ["O", 0.337, 0.1965, 0.4887], ["O", 0.2145, 0.3671, 0.9337], ["Al", 0.2484, 0.748, 0.9508], ["O", 0.3855, 0.6123, 0.6817], ["O", 0.7634, 0.9906, 0.5139], ["Si", 0.3822, 0.8321, 0.4954], ["Si", 0.388, 0.0873, 0.6134], ["O", 0.1052, 0.1819, 0.5418], ["Al", 0.1612, 0.7441, 0.8011], ["O", 0.9315, 0.1871, 0.8502], ["O", 0.0275, 0.6358, 0.6121], ["O", 0.1413, 0.1981, 0.9828], ["O", 0.3034, 0.8128, 0.731], ["O", 0.3293, 0.1477, 0.942], ["O", 0.1348, 0.6302, 0.6973], ["O", 0.7527, 0.446, 0.5225], ["Si", 0.493, 0.8472, 0.5856], ["O", 0.2976, 0.7514, 0.9], ["O", 0.8129, 0.041, 0.6286], ["O", 0.026, 0.4489, 0.6631], ["O", 0.9982, 0.5281, 0.752], ["O", 0.8744, 0.6411, 0.6856], ["O", 0.8865, 0.4167, 0.4554], ["O", 0.5892, 0.6489, 0.9623], ["O", 0.1069, 0.6622, 0.8454], ["O", 0.1963, 0.9833, 0.5202], ["Si", 0.0762, 0.0464, 0.5333], ["Al", 0.183, 0.6296, 0.5018], ["Al", 0.3402, 0.1496, 0.7753], ["O", 0.5666, 0.1541, 0.5313], ["O", 0.5092, 0.825, 0.864], ["Si", 0.8253, 0.1381, 0.6628], ["O", 0.2482, 0.5095, 0.8823], ["O", 0.2831, 0.5786, 0.5912], ["O", 0.7162, 0.2296, 0.821], ["O", 0.6444, 0.603, 0.7127], ["Al", 0.2671, 0.0609, 0.4828], ["O", 0.0795, 0.6365, 0.541], ["O", 0.5554, 0.4036, 0.8293], ["Si", 0.0819, 0.3205, 0.5346], ["O", 0.7025, 0.2032, 0.6741], ["O", 0.222, 0.2055, 0.8074], ["Si", 0.9261, 0.1728, 0.9006], ["O", 0.5584, 0.1712, 0.8863], ["O", 0.637, 0.831, 0.5786], ["O", 0.1144, 0.8628, 0.7735], ["O", 0.3446, 0.3924, 0.4429], ["O", 0.4241, 0.8467, 0.5415], ["Al", 0.7535, 0.5519, 0.8403], ["O", 0.1608, 0.894, 0.9473], ["O", 0.3269, 0.4126, 0.8068], ["O", 0.1547, 0.3599, 0.4944], ["O", 0.4272, 0.5983, 0.8377], ["O", 0.4702, 0.969, 0.6088], ["O", 0.3467, 0.276, 0.8727], ["Si", 0.8373, 0.3622, 0.4977], ["O", 0.5605, 0.5137, 0.4572], ["Al", 0.8738, 0.4127, 0.9204], ["O", 0.8751, 0.6388, 0.8483], ["Al", 0.3421, 0.4747, 0.9248], ["Al", 0.2667, 0.7214, 0.6927], ["O", 0.7881, 0.2108, 0.9115], ["O", 0.4953, 0.4675, 0.9211], ["O", 0.3108, 0.592, 0.9564], ["Al", 0.9326, 0.9626, 0.6123], ["O", 0.5418, 0.5816, 0.5391], ["O", 0.4547, 0.7356, 0.6117], ["Si", 0.9691, 0.3307, 0.6782], ["Si", 0.1827, 0.9523, 0.6589], ["Al", 0.6776, 0.1124, 0.5013], ["O", 0.3836, 0.9584, 0.4691], ["O", 0.8993, 0.0911, 0.7012], ["Si", 0.6547, 0.155, 0.9254], ["Al", 0.4937, 0.5289, 0.7087], ["O", 0.356, 0.3353, 0.9869], ["O", 0.0509, 0.965, 0.6444], ["O", 0.684, 0.0231, 0.9392], ["Si", 0.2572, 0.2565, 0.9625], ["O", 0.9976, 0.9898, 0.567], ["Si", 0.2249, 0.9184, 0.7491], ["Al", 0.3941, 0.1386, 0.8925], ["O", 0.29, 0.3565, 0.6654], ["O", 0.6968, 0.6788, 0.4915], ["Al", 0.889, 0.4288, 0.7591]]}, "definitions": "The barrier for holes is the channel's valence edge less the insulator's, and that for electrons is the insulator's conduction edge less the channel's. By our own rule, the glass's valence edge passes over one filled level for every 20 anions, which in oxides usually puts it 0.2 to 0.7 eV under the highest, and with nitrogen can put it further. Its conduction edge passes over up to as many empty levels that are spread over fewer than ten atoms.", "run_times": ["r²SCAN and HSE06 on the channel's crystal in our DFT code (8 atoms): 85 s on 16 vCPUs (Intel Xeon).", "melt, quench and vibrations of the glass with PET-MAD, 6 runs (116 atoms): 2,317 to 2,415 s each on 4 vCPUs (AMD EPYC).", "r²SCAN relaxation of the glass in our DFT code, 6 runs (116 atoms): 118 to 211 s each on 16 vCPUs (AMD EPYC, Intel Xeon).", "levels of the glass in our DFT code, once with HSE06 and twice with dielectric-dependent PBE0, 6 runs (116 atoms): 167 to 314 s each on 16 vCPUs (AMD EPYC, Intel Xeon).", "melt and quench of the insulator on the channel with PET-MAD, 10 runs (254 atoms): 779 to 1,832 s each on 16 vCPUs (AMD EPYC, Intel Xeon).", "r²SCAN relaxation of the stack in our DFT code, 10 runs (254 atoms): 167 to 515 s each on 16 vCPUs (AMD EPYC, Intel Xeon)."]}